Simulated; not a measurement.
{"formula": "Ag5PS4Cl2", "space_group": "Amm2", "property": "piezoelectric response", "method": {"name": "r²SCAN, from the Berry phases and stresses of strained cells, the Born charges and the vibrations at Γ, at 0 K", "program": "dft", "known_error": "In our tests of r²SCAN on three crystals like wurtzite, d₃₃ was 2 to 20% from the measured one, and a soft crystal's coefficients, or those whose electrons' and atoms' parts largely cancel, can be much further off."}, "notes": ["The coefficients are the independent ones of one domain, in Voigt's notation, with x along a and y in the plane of a and b. e is for a held strain, and d for a free crystal. Both change sign in the inverted crystal.", "The remaining notes are on the crystal's structure and ground state.", "r²SCAN puts Cu's and Ag's filled d levels too high, so such a compound's gap is typically 0.6 to 1.1 eV too narrow, and can close."], "caution": "Some of these results are doubtful; see the notes after them.", "structure": {"cell": {"a": 7.419, "b": 11.22, "c": 6.211}, "sites": [["Ag", "2a", 0, 0, 0], ["Ag", "8f", 0.2803, 0.1945, 0.4562], ["P", "2b", 0.5, 0, 0.0547], ["S", "4c", 0.272, 0, 0.2467], ["S", "4e", 0.5, 0.1463, 0.8524], ["Cl", "4d", 0, 0.1698, 0.7053]], "relaxed_in": "r²SCAN", "starting_structure": "a measured one from the Crystallography Open Database"}, "values": {"largest_longitudinal_e_C_per_m2": 0.53, "largest_longitudinal_d_pC_per_N": 17.5, "largest_shear_d_pC_per_N": 38.4, "size_of_hydrostatic_d_pC_per_N": 2.6, "largest_longitudinal_g_mV_m_per_N": 171, "largest_thickness_coupling_k2_percent": 4.2, "largest_shear_thickness_coupling_k2_percent": 16.2, "largest_clamped_film_e31f_C_per_m2": 0.51, "largest_harvesting_figure_GPa": 2.8, "e_C_per_m2": {"e15": -0.23, "e24": -0.45, "e31": 0.05, "e32": -0.41, "e33": -0.13}, "d_pC_per_N": null, "elastic_constants_GPa": {"C11": 73.6, "C12": 40.8, "C13": 40.9, "C22": 84.7, "C23": 43.9, "C33": 51.6, "C44": 11.7, "C55": 10.6, "C66": 3.2}}, "ground_state": {"method": "r²SCAN", "program": "dft", "energy_above_hull_meV_per_atom": 0, "magnetic_order": "none"}, "notes_on_the_results": {"notes": ["Strain coefficients, for a free crystal, as calculated but too unsure to count: d₁₅ = −21.6, d₂₄ = −38.4, d₃₁ = 4.8, d₃₂ = −6.9 and d₃₃ = −0.5 pC/N.", "The longitudinal e is largest in size along (x, y, z) = (0.00, 0.79, 0.61), at −0.53 C/m². Of that, +0.34 comes from the electrons with the atoms held, and −0.87 from the atoms' shifts.", "A plate's most nearly longitudinal thickness vibration has a coupling k² of up to 4.2%, with the plate's normal along (x, y, z) = (0.00, 0.74, 0.68). Along it, the static permittivity with the cell held is 10.2, and the stiffness against stretching is 69 GPa. A shear thickness vibration's k² is up to 16.2%, with the normal along b. Its motion is along (x, y, z) = (0.00, 0.00, 1.00), with an e of 0.45 C/m² in size and a stiffness at zero field of 11.7 GPa. The static permittivity along that normal is 10.1.", "In a film that its substrate holds in the plane, the transverse coefficient e₃₁,f, which is the charge on its faces for a stretch in the plane, is up to 0.51 C/m² in size, with the film's normal along (x, y, z) = (0.00, 0.80, 0.59). With that normal, e₃₁,f is +0.51 C/m² for a stretch along (x, y, z) = (0.00, −0.59, 0.80), against +0.36 for one across that. Of the +0.51, −0.45 comes from the electrons with the atoms held, and +0.96 from the atoms' shifts. The harvesting figure e₃₁,f²/ε is up to 2.8 GPa, with the normal along (x, y, z) = (0.00, 0.80, 0.60), where the film's relative permittivity is 10.7.", "The strain coefficients d are too unsure to count one by one, since together they would change by more than a quarter with C₁₁, C₂₂, … C₆₆ each 1 GPa stiffer and the vibrations stiffer by their likely error. Most of that change comes from the vibrations, the lowest of which is at 22 cm⁻¹. The largest longitudinal d is less sensitive, and is 17.5 pC/N in size, with the field along (x, y, z) = (0.00, 0.81, 0.58). A plate's largest voltage coefficient g is less sensitive, and is 171 mV m/N in size, with the field along (x, y, z) = (0.00, 0.80, 0.59). The largest shear coefficient is less sensitive, and is 38.4 pC/N in size, with the field along b. The hydrostatic coefficient, which is the polarisation that an equal pressure on all sides gives, is less sensitive, and is 2.6 pC/N in size. For a field along the polar axis, in whichever sense gives the larger result, the least of the three principal strain coefficients is −4.8 pC/N."]}, "run_times": {"this_property": ["r²SCAN DFPT Γ-point phonons, permittivity and Born charges with their ground state (12 atoms, 72 k-points, further k-points of its own for the field's response): 57 s on 16 vCPUs (AMD EPYC).", "r²SCAN DFPT Γ-point phonons with their ground state (12 atoms, 240 k-points): 95 s on 16 vCPUs (AMD EPYC).", "r²SCAN single point with Berry-phase polarisation, 7 runs (12 atoms, 4×4×4 k-mesh): 16 to 19 s each on 4 vCPUs (AMD EPYC), summing to 2.0 min.", "Together these used 49 vCPU-minutes."]}}